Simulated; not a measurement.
{"formula": "Na3NpPu2Se6", "space_group": "C2/m", "property": "magnetic ordering temperature, exchange couplings and magnons", "method": {"name": "r²SCAN+rVV10 fit to collinear orders' energies, with a classical Monte Carlo", "program": "The DFT code and UppASD 6.0.2", "known_error": "Our tests had too few crystals with such spins to give its error."}, "notes": ["These values belong to the calculated collinear order, which may well not be the real one, and another order would have others.", "The Curie–Weiss temperature is much rougher than an ordering temperature, and can have the wrong sign where couplings compete.", "The remaining notes are on the crystal's structure and ground state.", "A partly filled 5f shell has several states in r²SCAN, and a calculation can end in one that is up to 0.1 eV per atom above the lowest, with another gap and another ranking of the magnetic orders.", "The ground state's moments on neptunium and plutonium are the spins alone, without the orbital moments that spin–orbit coupling brings. The real moments on neptunium and plutonium, and their order, may be quite different, or they may vanish.", "r²SCAN puts the filled 5f levels of neptunium and plutonium too high and the empty ones too low, so the real gap may be much wider than r²SCAN's.", "r²SCAN+rVV10 can choose the wrong magnetic order, or give one to a crystal that really has none."], "caution": "Some of these results are doubtful; see the notes after them.", "structure": {"cell": {"a": 7.296, "b": 12.766, "c": 7.247, "beta": 109.8}, "sites": [["Na", "2a", 0, 0, 0], ["Na", "4g", 0, 0.3327, 0], ["Np", "2d", 0, 0.5, 0.5], ["Pu", "4h", 0, 0.1668, 0.5], ["Se", "4i", 0.2452, 0, 0.7371], ["Se", "8j", 0.2459, 0.3331, 0.7372]], "relaxed_in": "r²SCAN+rVV10", "starting_structure": "a calculated one from the Alexandria database"}, "values": {"curie_temperature_K": null}, "ground_state": {"method": "r²SCAN+rVV10", "program": "dft", "energy_above_hull_meV_per_atom": 0, "magnetic_order": "ferromagnetic", "kind_of_order_is_decided_in_this_method": false}, "notes_on_the_results": {"notes": ["The fit is too poor for any of the figures below to be given as a value. Such a misfit comes from couplings of more than two spins, from orbitals that are filled differently in different orders, or from longer couplings than could be fitted.", "The couplings are from the energies of collinear orders, with the relaxed crystal held. 32 runs were made, in cells of up to 24 atoms, of which 4 are left out, for moments that changed their sizes or directions. The k-meshes have 30 to 64 points.", "They are fitted to E = −Σ J e·e over pairs of unit vectors, so a positive J favours parallel spins. There are 7 couplings, out to 7.2 Å, which take in those of longer bonds. Of the couplings, 3 are too small to tell from none, and taken as none. The fit has no separate term for one bond within that reach, at 7.25 Å, so its coupling is either missing or taken in by others. The fit misses the energies by 20 meV per spin, where those energies span 100 meV per spin. The spins are Np 4.0 and Pu 5.0 μB, by the orders' net moments. Spin–orbit coupling is left out, and the functional describes the f moments of Np and Pu badly, so what follows may be far from the truth.", "The chief couplings in meV, each with the first atom's number of such neighbours: Np–Pu +10.2 (4 at 4.22 Å), +31.6 (2 at 4.25 Å); Pu–Pu −41.0 (1 at 4.26 Å); Np–Np +52.5 (2 at 7.25 Å).", "All of one atom's couplings add up to: Np +209, Pu +11.0 meV.", "Cooled in UppASD, the model ends in a spiral with a period of about 29 Å, 15 meV per spin below this order. That gain is 28.5% of the cooled state's energy. In that state the Np–Pu pairs at 4.22 Å that are parallel in this order have a mean cosine of +0.23, and the Pu–Pu pairs at 4.26 Å that are parallel in this order have a mean cosine of −0.90. The gain is under twice what the fit misses its own energies by, so it doesn't show which state is really lower.", "In a classical Monte Carlo (UppASD) the cooled state orders at 210 K, against 526 K in mean field. That state isn't the collinear order that was calculated. The Curie–Weiss temperature is +222 K for these classical spins.", "With the same couplings, quantum spins that all had one S would have mean-field and Curie–Weiss temperatures (S + 1)/S times as large as these classical ones. But the model's moments differ in size, and if the real spins do too, no such factor holds.", "The remaining notes are on the crystal's structure and ground state.", "The magnetic order is undecided, since the lowest states are too close to rank with confidence."]}, "run_times": {"this_property": ["r²SCAN+rVV10 single point, 33 runs (spin-polarised): from 3.2 min (12 atoms, 4×4×4 k-mesh) to 63 min (24 atoms, 32 k-points) on 16 vCPUs (Intel Xeon), summing to 11 h.", "UppASD, classical Heisenberg Monte Carlo temperature scan with the model's ground state (3 spins and 8 couplings per cell, supercells of some thousands of spins): 27 s on 16 vCPUs (AMD EPYC).", "Together these used 176 vCPU-hours."]}}